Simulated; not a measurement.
{"formula": "Ca5YZn6", "space_group": "Cmmm", "property": "electric field gradients and quadrupole couplings", "method": {"name": "r²SCAN", "program": "dft", "known_error": "In our tests on 74 crystals, 83 quadrupole couplings of various elements lay typically 10% from the measured ones, and within 25% four times in five, though small ones can be far off."}, "notes": ["The gradients are for atoms at rest. Vzz is the tensor's principal value of largest size. A coupling is the size of eQVzz/h, for the isotope's tabulated quadrupole moment Q (Stone, IAEA, INDC(NDS)-0833, 2021). A site's number counts its element's sites in the structure's order."], "caution": "Some of these results are doubtful; see the notes after them.", "values": {"sites": {"Ca1": {"Vzz_1e21_V_per_m2": -1.15, "asymmetry": 0.08, "isotope": "43Ca", "quadrupole_coupling_size_MHz": 1.14, "highest_NQR_line_MHz": 0.244}, "Ca2": {"Vzz_1e21_V_per_m2": null}, "Ca3": {"Vzz_1e21_V_per_m2": 0.51, "asymmetry": 0.38, "isotope": "43Ca", "quadrupole_coupling_size_MHz": 0.502, "highest_NQR_line_MHz": 0.106}, "Y": {"Vzz_1e21_V_per_m2": null}, "Zn1": {"Vzz_1e21_V_per_m2": 1.11, "asymmetry": 0.86, "Vzz_axis": "along b", "isotope": "67Zn", "quadrupole_coupling_size_MHz": 3.27, "highest_NQR_line_MHz": 0.886}, "Zn2": {"Vzz_1e21_V_per_m2": -1.22, "asymmetry": 0.12, "Vzz_axis": "along its bonds to Ca and Y", "isotope": "67Zn", "quadrupole_coupling_size_MHz": 3.59, "highest_NQR_line_MHz": 1.07}}}, "structure": {"cell": {"a": 5.132, "b": 15.415, "c": 7.273}, "sites": [["Ca", "2a", 0, 0, 0], ["Ca", "4i", 0, 0.3331, 0], ["Ca", "4j", 0, 0.3314, 0.5], ["Y", "2d", 0, 0, 0.5], ["Zn", "4l", 0, 0.5, 0.2679], ["Zn", "8n", 0, 0.1622, 0.2564]], "relaxed_in": "r²SCAN", "starting_structure": "a calculated one from the Alexandria database"}, "ground_state": {"method": "r²SCAN", "program": "dft", "energy_above_hull_meV_per_atom": 22, "magnetic_order": "none"}, "notes_on_the_results": {"notes": ["In 10²¹ V/m², Vzz comes out as −0.15 (asymmetry 0.16) at Ca2 and −0.53 (asymmetry 0.87) at Y. That isn't given as a value, since it changes much with the k-points.", "At Zn1, a coarser mesh of k-points changes the gradient by 8%.", "At Ca1 and Ca3, a coarser mesh of k-points may change the gradient by up to a quarter, or by 0.04 × 10²¹ V/m² where it is small.", "Where the asymmetry is near 1, Vzz's sign and axis say little."]}, "run_times": {"this_property": ["r²SCAN single point with electric field gradients, 2 runs (12 atoms): 11 s (320 k-points) and 16 s (648 k-points) on 16 vCPUs (AMD EPYC)."]}}